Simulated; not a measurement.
{"formula": "CuZn3", "space_group": "Pmmn", "property": "relaxed structure and formation energy", "method": {"name": "r²SCAN", "program": "dft", "known_error": "On alloys and other crystals with few anions or none in our tests, it missed measured formation enthalpies by 0.05 eV per atom and volumes by 1.5% on average. Its competing phases and elements may have used any of our builds. Put on one zero, their energies agreed within 0.13 meV per atom in nine of ten, but about one magnetic run in fifty ended in another state."}, "notes": ["A learned potential took the relaxation's first steps, and DFT finished it. No distortion of lower symmetry was looked for, except any that an order of spins or orbitals brings, so the crystal may be unstable against one.", "The hull is built from a list of measured and predicted phases of these elements, in the same method. Most of those were relaxed by a learned potential and then loosely by DFT, which in a few left the potential's cell as it was.", "In our tests the cohesive energies of 22 transition metals missed by 0.4 eV per atom on average, and a compound carries its elements' errors in proportion.", "The states at the Fermi level are averaged over about 0.1 eV.", "A label such as Zn1 counts that element's sites, in the structure's order.", "The formation energy is relative to fcc Cu and hcp Zn."], "structure": {"origin_choice": 2, "cell": {"a": 4.232, "b": 5.346, "c": 4.643}, "sites": [["Cu", "2a", 0.25, 0.25, 0.169], ["Zn", "2b", 0.25, 0.75, 0.1564], ["Zn", "4e", 0.25, 0.0012, 0.6684]], "relaxed_in": "r²SCAN", "before_relaxation": {"source": "a calculated one from the Open Quantum Materials Database", "space_group": "Pmmn", "origin_choice": 2, "cell": {"a": 4.26, "b": 5.42, "c": 4.714}, "sites": [["Cu", "2a", 0.25, 0.25, 0.17], ["Zn", "2b", 0.25, 0.75, 0.1548], ["Zn", "4e", 0.25, 0.0012, 0.6682]]}}, "values": {"formation_energy_eV_per_atom": -0.086, "energy_above_hull_meV_per_atom": 3, "cohesive_energy_eV_per_atom": 2.16, "band_gap_eV": 0.0, "states_at_fermi_level_per_eV_per_atom": 0.21, "unenhanced_sommerfeld_coefficient_mJ_per_K2_per_mol_of_atoms": 0.49, "density_g_per_cm3": 8.21, "volume_Å3_per_atom": 13.13, "magnetic_order": "none", "dimensions_of_bonding": 3, "is_polar": false, "nearest_neighbours_Å": {"Cu–Zn": 2.6}, "neighbours": {"Cu": "12 Zn at 2.60 to 2.68 Å [anticuboctahedron]", "Zn1": "4 Cu (2 at 2.60 and 2 at 2.67 Å) and 8 Zn (6 at 2.63 and 2 at 2.73 Å) [anticuboctahedron]", "Zn2": "4 Cu (2 at 2.62, 1 at 2.67 and 1 at 2.68 Å) and 8 Zn at 2.63 to 2.73 Å [anticuboctahedron]"}, "shortest_distances_of_other_pairs_Å": {"Cu–Cu": 3.75}, "lowest_mixture_of_other_formulas": [{"formula": "Cu17Zn35", "space_group": "P1", "share_of_atoms": 0.619, "formation_energy_eV_per_atom": -0.115, "structure_is_from": "the Materials Project"}, {"formula": "CuZn7", "space_group": "P-6m2", "share_of_atoms": 0.381, "formation_energy_eV_per_atom": -0.048, "structure_is_from": "Alexandria"}], "energy_above_that_mixture_meV_per_atom": 3}, "measured": ["Measured on CuZn3 (phase not stated): formation enthalpy -33.5 kJ/mol (298 K).", "Measured on CuZn3 (phase not stated): formation enthalpy -33.5 kJ/mol, or -0.0867 eV/atom (298 K)."], "notes_on_the_results": {"notes": ["Another structure of this formula, one from the Materials Project in space group P6_3/mmc, lies 3 meV per atom below the crystal, which counts as a tie, and has nearly the same volume.", "No lower state came from starting with parallel spins."]}, "run_times": {"relaxation_and_ground_state": ["The learned potential PET-MAD, first guess at the structure, which DFT may not use (8 atoms): 10 s on 4 vCPUs (AMD EPYC).", "r²SCAN single point, 5 runs (8 atoms): from 5 s (300 k-points, light settings) to 17 s (300 k-points, spin-polarised, light settings) on 4 vCPUs (Intel Xeon), summing to 48 s.", "r²SCAN relaxation, 2 runs (8 atoms): 6 s (864 k-points, 5 steps) and 10 s (360 k-points, 6 steps) on 16 vCPUs.", "r²SCAN single point with band energies (8 atoms, 420 k-points, bands at 360 k-points): 4 s on 16 vCPUs (AMD EPYC).", "Together these used 9.2 vCPU-minutes."]}}